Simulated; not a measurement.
{"formula": "Ge3O4", "space_group": "P4_2/mbc", "property": "point defect", "of": {"defect": "O vacancy", "site": ["O", "8g", 0.3318, 0.8318, 0.25]}, "method": {"name": "DD-RSH-CAM supercell at one k-point, with the atoms held where r²SCAN left them after a search in PBEsol, and corrected for its size", "program": "VASP 6.6.1, with our DFT code for the band gap and the permittivities, and pydefect 0.10.1 for the correction", "known_error": "Seven anion vacancies' levels were 0.2 eV from measured ones on average."}, "notes": ["Only the nearest neighbours are listed, so longer bonds may be left out.", "The remaining notes are on the crystal's structure and ground state.", "The gap in r²SCAN is typically 20 to 30% too narrow, by our tests."], "caution": "Some of these results are doubtful; see the notes after them.", "structure": {"cell": {"a": 8.042, "c": 5.641}, "sites": [["Ge", "4d", 0, 0.5, 0.25], ["Ge", "8h", 0.1479, 0.1674, 0], ["O", "8g", 0.3318, 0.8318, 0.25], ["O", "8h", 0.1023, 0.6203, 0]], "relaxed_in": "r²SCAN", "starting_structure": "a guess, made by putting other elements into another crystal's structure, and relaxing or resizing it with learned potentials"}, "values": {"host_band_gap_eV": 3.87, "stable_charges": [2, 1, 0, -1, -2], "further_charges_may_be_stable": true, "transition_levels": [{"charges": "+2/+1", "above_valence_band_eV": 1.21, "below_conduction_band_eV": 2.66}, {"charges": "+1/0", "above_valence_band_eV": 1.86, "below_conduction_band_eV": 2.01}, {"charges": "0/-1", "above_valence_band_eV": 2.67, "below_conduction_band_eV": 1.2}, {"charges": "-1/-2", "above_valence_band_eV": 2.68, "below_conduction_band_eV": 1.19}]}, "ground_state": {"method": "r²SCAN", "program": "our DFT code", "energy_above_hull_meV_per_atom": 100, "magnetic_order": "none"}, "notes_on_the_results": {"notes": ["Charges from +2 to −2 were calculated, in a supercell of 56 atoms whose images lie 9.8 Å apart. There, at one mean-value k-point, away from Γ, VASP relaxed 17 defect structures with PBEsol, and then, with r²SCAN, the best at each charge that the defect held. A relaxation stops, often at its first step in the second functional, once it is predicted to gain under 4 meV more in the first or 8 meV in the second, and that gain is counted. One that runs out of steps may have up to 50 meV left. The size correction (after Kumagai and Oba) uses a static permittivity of 12.1 to 15.7 by axis. Of two sites it is on the one that is lowest at a charge of 0, by 0.12 eV in PBEsol. Its other charges were started only there, and on another site its levels may differ.", "VASP then ran DD-RSH-CAM on five of the defect's structures and on the perfect cell, with the atoms held. Those are the states that were stable in r²SCAN or might become so, and the hybrid hasn't tested any other charge. The valence-band top is the perfect cell's highest level, moved by r²SCAN's step from its k-point to the true top, and the gap of 3.9 eV is DD-RSH-CAM's by our DFT code. DD-RSH-CAM's share of exact exchange falls from 100% at short range to 21% at long range, which is the inverse of the crystal's electronic permittivity, and is half way between at 0.4 Å.", "As the Fermi level rises through the gap, the defect's charge seems to go from +2 to +1, then 0, then −1, then −2. (+2/+1) lies 1.21 eV above the valence-band top and 2.66 eV below the conduction-band bottom. (+1/0) lies 1.86 eV above the valence-band top and 2.01 eV below the conduction-band bottom. (0/−1) lies 2.67 eV above the valence-band top and 1.20 eV below the conduction-band bottom. (−1/−2) lies 2.68 eV above the valence-band top and 1.19 eV below the conduction-band bottom.", "Counting from the valence-band top, the study from r²SCAN's energies, in HSE06's gap of 3.2 eV, has (+2/+1) at 0.74 eV; (+1/0) at 1.14 eV; (0/−1) at 2.20 eV; (−1/−2) at 2.31 eV. That puts (+2/+1) 2.44 eV, (+1/0) 2.04 eV, (0/−1) 0.98 eV and (−1/−2) 0.87 eV below HSE06's conduction-band bottom.", "At a charge of 0, its 3 nearest Ge (at first 1.91 to 1.94 Å away) move about 0.15 Å inwards. At a charge of −1, with one unpaired electron and 35% of the atoms' spin on one Ge, its 3 nearest Ge (at first 1.91 to 1.94 Å away) move by up to 0.5 Å inwards. At a charge of +1, with one unpaired electron and 65% of the atoms' spin on two Ge, its 3 nearest Ge (at first 1.91 to 1.94 Å away) move by up to 0.3 Å outwards and 0.2 Å inwards. At a charge of −2, one Ge atom nearby moves 1.0 Å towards the site, and then has 2 O at 2.13 to 2.33 Å and 1 Ge at 2.53 Å. At a charge of +2, its 3 nearest Ge (at first 1.91 to 1.94 Å away) move by up to 0.4 Å outwards and 0.2 Å inwards.", "At a charge of +2, DD-RSH-CAM leaves a force of 0.7 eV/Å, net of any in the perfect cell, on an atom, so that state might gain up to some tenths of an eV by relaxing.", "The study in r²SCAN has these doubts, which the hybrid hasn't tested. A separate search, for the crystal's doping limits, found this defect lower, with a formation energy at the valence-band top of 5.97 eV at a charge of −2 and 11.30 eV at −4, though perhaps on another site. So a stable charge or a level may be missing or wrong here.", "The charge −1 is stable by only 0.01 eV, which is within this method's error, so it may not be stable at all. In our tests on nine oxides of Zn, Cd or main-group metals, DD-RSH-CAM's gap was always wider than the measured one, by 0.7 eV on average. So this gap may be too wide, and levels may lie nearer one edge or both than is given.", "The remaining notes are on the crystal's structure and ground state.", "Learned potentials relaxed some other structures of this formula and put them higher, and DFT didn't calculate them, so one may still be lower."]}, "run_times": {"this_property": ["Our DFT code, r²SCAN DFPT permittivity and Born charges with their ground state (28 atoms, 48 k-points, further k-points of its own for the field's response): 32 s on 16 vCPUs (AMD EPYC).", "Our DFT code, RPA@r²SCAN dielectric matrix at one q-point with its ground state (28 atoms, 2 k-points, 1,522 empty bands, 150 eV screening cutoff): 67 s on 16 vCPUs (AMD EPYC).", "Our DFT code, DD-RSH-CAM single point (28 atoms, 36 k-points): 2.0 min on 16 vCPUs (AMD EPYC).", "Our DFT code, DD-RSH-CAM's screened stand-in single point with band energies (28 atoms, 36 k-points, bands at 1 k-point): 2.4 min on 16 vCPUs (AMD EPYC).", "Our DFT code, r²SCAN single point (28 atoms, 24 k-points): 11 s on 4 vCPUs (AMD EPYC).", "Our DFT code, HSE06 single point with band energies (28 atoms, 36 k-points, bands at 1 k-point): 1.9 min on 16 vCPUs (AMD EPYC).", "Our DFT code, r²SCAN single point with band energies (28 atoms, 54 k-points, bands at 4 k-points): 18 s on 4 vCPUs (AMD EPYC).", "Our DFT code, r²SCAN DFPT Γ-point phonons, permittivity and Born charges with their ground state (28 atoms, 48 k-points, further k-points of its own for the field's response): 1.8 min on 16 vCPUs (AMD EPYC).", "pydefect, finite-size charge corrections, 20 runs: 2 to 3 s each on 4 vCPUs (AMD EPYC), summing to 45 s.", "Its runs, timed or not, include those on the perfect crystal, and the semilocal search for the defect's structures."]}}